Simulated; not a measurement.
{"formula": "Li3AlN2", "space_group": "Ia-3", "property": "point defect", "of": {"defect": "Al vacancy"}, "method": {"name": "r²SCAN supercell at one k-point, searched from several starting structures in PBEsol, corrected for its size, and set against HSE06's band edges", "program": "VASP 6.6.1, with our DFT code for the band edges and the permittivity, and pydefect 0.10.1 for the correction"}, "notes": ["At a charge of −1 or above, the vacancy's holes can bond the anions around it in many ways. So further starting structures brought those anions together, or moved one towards the empty site. The most promising new structures, if any, were also relaxed in r²SCAN, and count where it finds them clearly lower. A still lower one isn't ruled out.", "The remaining notes are on the crystal's structure and ground state.", "The gap in r²SCAN is typically 20 to 30% too narrow, by our tests."], "caution": "Some of these results are doubtful; see the notes after them.", "values": {"stable_charges": null, "transition_levels": null, "formation_energy_with_fermi_level_at_valence_band_top_eV": null, "formation_energy_with_fermi_level_in_mid_gap_eV": null}, "structure": {"cell": {"a": 9.425}, "sites": [["Li", "48e", 0.1112, 0.1515, 0.3757], ["Al", "16c", 0.1154, 0.1154, 0.1154], ["N", "8a", 0, 0, 0], ["N", "24d", 0.217, 0, 0.25]], "relaxed_in": "r²SCAN", "starting_structure": "a measured one from the Crystallography Open Database"}, "ground_state": {"method": "r²SCAN", "program": "our DFT code", "energy_above_hull_meV_per_atom": 0, "magnetic_order": "none"}, "notes_on_the_results": {"notes": ["Charges from +3 to −3 were calculated, in a supercell of 96 atoms whose images lie 9.4 Å apart. There, at one mean-value k-point, away from Γ, VASP relaxed 49 defect structures with PBEsol, and then, with r²SCAN, the best at each charge that the defect held. A relaxation stops, often at its first step in the second functional, once it is predicted to gain under 4 meV more in the first or 8 meV in the second, and that gain is counted. One that runs out of steps may have up to 50 meV left. The size correction (after Kumagai and Oba) uses a static permittivity of 9.0.", "The band edges are HSE06's, by our DFT code, 4.1 eV apart. Aligned by the mean electrostatic potential, HSE06's valence-band top lies 0.64 eV below r²SCAN's, and its conduction-band bottom 0.07 eV below r²SCAN's, whose gap is 3.57 eV with the supercell's settings. Unless it is said below, a deep level stays put while those edges move, so its depth changes by that edge's shift.", "The defect's levels aren't settled, since the perfect crystal itself may gain by the distortion that the defect sets off.", "What follows is what came out all the same, and none of it is settled. As the Fermi level rises through the gap, the defect's charge goes from +3 to +1, then −2, then −3. (+3/+1) isn't settled: at a charge of +2, no state was found that holds its electron, but with a calculated band mass of 0.43 free-electron masses that would be bound too tightly for a hydrogen-like model. Whatever that state's energy, the charges +3 and +1 cross 0.74 eV above the valence-band top and 3.41 eV below the conduction-band bottom. The charge of +1 may not be stable at all, since the state at a charge of +2 may lie lower. (+1/−2) isn't settled: at a charge of −1, a further hole may well be held like the one before it, but this method can't show by how much. The charge of +1 may not be stable at all, since the state at a charge of −1 may lie lower. (−2/−3) lies 2.57 eV above the valence-band top and 1.58 eV below the conduction-band bottom: its hole traps itself on a single N (one with 1 Al and 6 Li neighbours). That comes from the closed shell's own orbital, counted from the band edge, which avoids the self-interaction that spreads such a carrier. This level moves with that edge, so HSE06's shift is no part of its depth.", "At a charge of −3, one Li atom nearby moves 2.4 Å, into the empty site, and then has 4 N at 2.03 to 2.19 Å and 4 Li at 2.30 to 2.38 Å. At a charge of +1, one Li atom nearby moves 2.2 Å towards the site, and then has 4 N at 2.10 to 2.26 Å, 5 Li at 2.23 to 2.50 Å and 1 Al at 2.52 Å, while 2 other Li atoms move 1.9 to 2.2 Å, and two N have formed a bond of 1.29 Å. At a charge of +3, one N atom nearby moves 2.0 Å, into the empty site, and then has 2 N at 1.35 Å. At a charge of −2 the defect has the trapped hole. 61% of its orbital is on one N, with 7% on one Li nearby. The N's bond to Al, of 1.85 Å, lengthens by 0.06 Å, and its 6 bonds to Li, of 1.91 to 2.05 Å, lengthen by between 0.02 and 0.15 Å.", "Formation energy, not settled: 3.52 eV with the Fermi level in mid-gap (2.49 eV at the valence-band top and −2.20 eV at the conduction-band bottom), under the conditions of growth that favour the defect most, with a chemical potential, counted from the element at 0 K, of −3.16 eV for Al, in equilibrium with N₂ gas at 1000 K and 1 bar and solid Li₃N from the Materials Project. Under the conditions that favour it least, it costs 2.60 eV more. Where the energy is below zero, the defect would form until it had moved the Fermi level.", "At a charge of −2 the defect can capture an electron from the conduction-band bottom, which frees 1.58 eV. Its luminescence isn't settled, since its levels aren't, so these numbers are only for information. The atoms then move, by 0.9 amu^½ Å in mass-weighted distance, and give 0.64 eV to phonons, so the emission peaks at 0.94 eV. Of that relaxation, 0.25 eV is the correction for the cell's size, mostly for the ions' polarisation beyond it. The motion and its forces are only those within the cell. By the forces that set off that motion, the phonons' mean energy is 78 meV, and so the Huang–Rhys factor is 8.2. That makes the band 0.53 eV wide at half its height in the cold, and 0.55 eV at 300 K. The two states' parabolas cross 0.34 eV up, which is the classical barrier to capture without light. Any error in HSE06's gap passes into these energies.", "These further numbers aren't settled. States at a charge of +2 and −1 aren't counted, since this method can't put a further, loosely held hole on the same footing as the trapped first one. If they are counted, then by r²SCAN's own states, at +3, +2, +1, 0, −1, −2 and −3, without the trapped one, (+3/+2) lies 0.26 eV above the valence-band top, (+2/−1) lies 1.09 eV above the valence-band top and (−1/−2) lies 1.83 eV above the valence-band top.", "At a charge of −3 it has in effect become Li on Al's site beside a vacancy of Li. No barrier to that change was calculated, so a plain vacancy may persist, with other levels. Only the nearest neighbours are listed, so longer bonds may be left out."], "on_the_method": {"known_error": "This sort of defect wasn't checked systematically, but donors' levels deeper than 0.1 eV were 0.4 eV from measured ones on average, and anion vacancies' 0.6 eV; formation energies were 0.5 eV off for Schottky and Frenkel pairs, nearly all in halides, and a like calculation of neutral oxygen vacancies was 0.8 eV off."}}, "run_times": {"this_property": ["Our DFT code, r²SCAN single point (48 atoms, 3×3×3 k-mesh): 11 s on 4 vCPUs (Intel Xeon Platinum 8488C).", "Our DFT code, HSE06 single point with band energies (48 atoms, 3×3×3 k-mesh, bands at 2 k-points): 88 s on 16 vCPUs (Intel Xeon).", "Our DFT code, r²SCAN single point with band energies (48 atoms, 4×4×4 k-mesh, bands at 4 k-points): 7 s on 16 vCPUs (Intel Xeon).", "Our DFT code, r²SCAN DFPT Γ-point phonons, permittivity and Born charges with their ground state (48 atoms, 3×3×3 k-mesh, further k-points of its own for the field's response): 2.5 min on 4 vCPUs (Intel Xeon 6975P-C).", "pydefect, finite-size charge corrections, 63 runs: 2 to 8 s each on 4 vCPUs (AMD EPYC), summing to 2.7 min.", "Its runs, timed or not, include those on the perfect crystal, and any on an element, but not those behind its hull of competing phases."]}}